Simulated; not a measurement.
{"formula": "CuRuF6", "space_group": "P-1", "property": "band gap", "method": {"name": "HSE06, without phonons or spin–orbit coupling", "program": "dft", "known_error": "In our tests on 44 magnetic insulators of 3d metals, HSE06 missed the measured gap, mostly an edge of absorption, by 0.7 eV on average, and was usually too wide."}, "notes": ["The least direct gap is taken within one spin.", "HSE06's band edges were sought on its k-mesh, at points where the ground state's bands lie at or near their edges, and where its own levels pointed to a narrower gap. So a place that symmetry doesn't fix is usually taken from those bands, and is only rough.", "Excitations within a partly filled d shell can absorb light far below this gap.", "Coordinates of k are in the reciprocal axes of the conventional cell.", "The remaining notes are on the crystal's structure and ground state.", "r²SCAN can choose the wrong magnetic order, or give one to a crystal that really has none."], "caution": "The crystal's structure or ground state is in some doubt; see the notes after the results.", "structure": {"cell": {"a": 4.903, "b": 4.966, "c": 5.288, "alpha": 115.78, "beta": 90.05, "gamma": 117.91}, "sites": [["Cu", "1a", 0, 0, 0], ["Ru", "1f", 0.5, 0, 0.5], ["F", "2i", 0.1113, 0.8703, 0.26], ["F", "2i", 0.26, 0.8642, 0.7605], ["F", "2i", 0.4121, 0.5429, 0.2666]], "relaxed_in": "r²SCAN", "starting_structure": "a calculated one from the Open Quantum Materials Database"}, "values": {"band_gap_eV": 2.52, "gap_type": "indirect, but nearly direct", "valence_top_at": "near k = (0.3, −0.11, 0.44)", "conduction_bottom_at": "near k = (−0.52, 0.2, 0.5)", "least_direct_gap_eV": 2.55, "least_direct_gap_at": "near k = (−0.5, 0.21, 0.5)"}, "ground_state": {"method": "r²SCAN", "program": "dft", "energy_above_hull_meV_per_atom": 0, "band_gap_eV": 0.26, "magnetic_order": "ferromagnetic"}, "notes_on_the_results": {"notes": ["Both edges belong to the minority spin.", "The remaining notes are on the crystal's structure and ground state.", "The crystal's relaxation began in space group R-3 with 8 atoms in the primitive cell, and didn't keep that symmetry.", "The gap depends on the magnetic order: on the k-points of the final runs in r²SCAN, an order with opposed spins at +3.1 meV per Cu or Ru atom has a gap about 0.4 eV wider than the given order's.", "The ground state leaves out spin–orbit coupling, which is strong on Ru, and can change or remove the moments, and with them the order and any gap."]}, "run_times": {"this_property": ["HSE06 single point with band energies (8 atoms, 80 k-points, bands at 7 k-points, spin-polarised): 31 s on 16 vCPUs (AMD EPYC)."]}}